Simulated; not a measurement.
{"formula": "ZrNiPtZn", "space_group": "I-4m2", "property": "plasma frequency and Fermi velocity", "method": {"name": "r²SCAN", "program": "The DFT code and BoltzTraP2 26.3.1", "known_error": "In our tests on 28 metals, its plasma frequencies missed the measured ones by 13% in the median and were mostly too high, most of all in the magnets Fe and FeSn, at 1.7 and 2.6 times the measured."}, "notes": ["BoltzTraP2 interpolated the bands from 405 irreducible k-points. The sums over the Fermi surface are at 300 K, without spin–orbit coupling. The plasma frequency is Drude's, unscreened. All electrons are taken to have one mean free path λ, which isn't calculated. Correlations that make electrons heavier are left out.", "These are the figures of the magnetic order that is given, and can change much with that order."], "caution": "The crystal's structure or ground state is in some doubt; see the notes after the results.", "structure": {"cell": {"a": 4.041, "c": 7.426}, "sites": [["Zr", "2a", 0, 0, 0], ["Ni", "2c", 0, 0.5, 0.25], ["Pt", "2d", 0, 0.5, 0.75], ["Zn", "2b", 0, 0, 0.5]], "relaxed_in": "r²SCAN", "starting_structure": "a calculated one from the Alexandria database"}, "values": {"plasma_frequency_eV": 2.77, "rms_fermi_velocity_1e5_m_per_s": 3.57, "resistivity_times_mean_free_path_1e-16_ohm_m2": 25.3, "lowest_plasma_frequency_eV": 2.65, "highest_plasma_frequency_eV": 3.0, "resistivity_times_mean_free_path_along_best_axis_1e-16_ohm_m2": 22.0, "resistivity_times_mean_free_path_along_worst_axis_1e-16_ohm_m2": 27.4}, "ground_state": {"method": "r²SCAN", "program": "dft", "energy_above_hull_meV_per_atom": 71, "magnetic_order": "antiferromagnetic", "kind_of_order_is_decided_in_this_method": false}, "notes_on_the_results": {"notes": ["The plasma frequency is 2.65 eV in the ab plane and 3.00 along c, with a root mean square of 2.77. On their own k-mesh, these sums have 0.35 states per eV and atom at the Fermi level.", "The resistivity times λ is 27.4 × 10⁻¹⁶ Ω m² in the ab plane and 22.0 along c, with a harmonic mean of 25.3.", "The remaining notes are on the crystal's structure and ground state.", "The magnetic order is undecided, since the lowest states are too close to rank with confidence. DFT often gives a metal weak moments that the real one lacks, so this one's may not be real."]}, "run_times": {"this_property": ["r²SCAN single point with band energies, 5 runs (8 atoms, 1,728 k-points, spin-polarised): from 27 s (bands at 72 k-points) to 46 s (bands at 320 k-points) on 16 vCPUs (AMD EPYC), summing to 3.1 min.", "BoltzTraP2, band interpolation and Boltzmann transport, 3 runs (8 atoms, 16 bands): from 9 s (72 irreducible k-points) to 11 s (405 irreducible k-points) on 4 vCPUs (AMD EPYC), summing to 31 s.", "Together these used 51 vCPU-minutes."]}}